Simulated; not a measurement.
{"formula": "ZnGaCrO4", "space_group": "Imma", "property": "electric field gradients and quadrupole couplings", "method": {"name": "r²SCAN+U (U = 1 eV on Cr)", "program": "dft", "known_error": "In our tests on 74 crystals, none a known magnet or with a U, 83 quadrupole couplings lay typically 10% from the measured ones, but small ones can be far off, and in four salts with nearly degenerate d orbitals Fe's Mössbauer splittings were mostly 1.6 to 3 times too large."}, "notes": ["The gradients are for atoms at rest. Vzz is the tensor's principal value of largest size. A coupling is the size of eQVzz/h, for the isotope's tabulated quadrupole moment Q (Stone, IAEA, INDC(NDS)-0833, 2021). A site's number counts its element's sites in the structure's order.", "The gradients are those of the magnetic state, whose order, uneven filling of the orbitals or slight distortion can give a site a gradient or an asymmetry that the structure's symmetry forbids. Where it makes a site's atoms differ, the largest is given. An NQR line leaves out the hyperfine field of that order, which would split it.", "The remaining notes are on the crystal's structure and ground state.", "In our tests on oxides, the gap in r²SCAN with a U missed measured ones by 0.5 eV on average, and was about as often too wide as too narrow.", "r²SCAN+U can choose the wrong magnetic order, or give one to a crystal that really has none."], "values": {"sites": {"Zn": {"Vzz_1e21_V_per_m2": -0.31, "asymmetry": 0.71, "isotope": "67Zn", "quadrupole_coupling_size_MHz": 0.924, "highest_NQR_line_MHz": 0.256}, "Ga": {"Vzz_1e21_V_per_m2": -1.86, "asymmetry": 0.16, "Vzz_axis": "at 50° to its shortest bond (to O)", "isotope": "69Ga", "quadrupole_coupling_size_MHz": 7.69, "highest_NQR_line_MHz": 3.86}, "Cr": {"Vzz_1e21_V_per_m2": -0.81, "asymmetry": 0.64, "isotope": "53Cr", "quadrupole_coupling_size_MHz": 2.92, "highest_NQR_line_MHz": 1.56}, "O1": {"Vzz_1e21_V_per_m2": 1.63, "asymmetry": 0.48, "isotope": "17O", "quadrupole_coupling_size_MHz": 1.01, "highest_NQR_line_MHz": 0.29}, "O2": {"Vzz_1e21_V_per_m2": 1.93, "asymmetry": 0.32, "isotope": "17O", "quadrupole_coupling_size_MHz": 1.19, "highest_NQR_line_MHz": 0.351}}}, "structure": {"cell": {"a": 5.895, "b": 5.868, "c": 8.363}, "sites": [["Zn", "4e", 0, 0.25, 0.6248], ["Ga", "4c", 0.25, 0.25, 0.25], ["Cr", "4a", 0, 0, 0], ["O", "8h", 0, 0.023, 0.2383], ["O", "8i", 0.2288, 0.25, 0.0129]], "relaxed_in": "r²SCAN+U (U = 1 eV on Cr)", "starting_structure": "a calculated one from the Alexandria database"}, "ground_state": {"method": "r²SCAN+U", "program": "dft", "energy_above_hull_meV_per_atom": 4, "magnetic_order": "antiferromagnetic"}, "notes_on_the_results": {"notes": ["By Löwdin's projections, Ga's p orbital along the axis of Vzz holds 0.45 electrons, and the two across it 0.45 each on average. These counts move charge from anions to cations, so they compare only between sites with like neighbours, and to about 0.03 electron. In our tests an imbalance of under 0.2 electron followed the gradient poorly."]}, "run_times": {"this_property": ["r²SCAN+U single point with electric field gradients (28 atoms, 192 k-points, spin-polarised): 61 s on 16 vCPUs (AMD EPYC).", "r²SCAN+U single point (28 atoms, 192 k-points, spin-polarised): 74 s on 16 vCPUs (AMD EPYC).", "Together these used 36 vCPU-minutes."]}}